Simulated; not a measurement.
{"formula": "Co3Al2Si3O12", "space_group": "Ia-3d", "property": "relaxed structure and ground state", "method": {"name": "PBE", "program": "dft", "in_general": "The crystal is relaxed with density functional theory in a plane-wave PAW code, using PBE, a GGA functional, with spin. DFT starts from a learned potential's guess (PET-MAD or PET-OMat) where that lies near the starting structure, and from the starting structure too where the guess goes far. A few collinear magnetic orders are tried wherever a moment survives, and the relaxation keeps the starting symmetry unless such an order lowers it. All this is at 0 K, for perfectly ordered crystals, without zero-point energy, spin–orbit coupling, a Hubbard U or long-range dispersion forces."}, "structure": {"cell": {"a": 11.556}, "sites": [["Co", "24c", 0.125, 0, 0.25], ["Al", "16a", 0, 0, 0], ["Si", "24d", 0.375, 0, 0.25], ["O", "96h", 0.0335, 0.0514, 0.6529]], "relaxed_in": "PBE", "starting_structure": "a measured one from the Crystallography Open Database", "before_relaxation": {"space_group": "Ia-3d", "cell": {"a": 11.46}, "sites": [["Co", "24c", 0.125, 0, 0.25], ["Al", "16a", 0, 0, 0], ["Si", "24d", 0.375, 0, 0.25], ["O", "96h", 0.0336, 0.0512, 0.6529]]}}, "values": {"volume_Å3_per_atom": 9.64, "density_g_per_cm3": 4.36, "formation_energy_eV_per_atom": -2.125, "band_gap_eV": 1.08, "least_direct_gap_eV": 1.08, "magnetic_order": "antiferromagnetic", "net_spin_moment_μB_per_formula_unit": 0.0, "largest_atomic_spin_moment_μB": 2.55}, "measured": ["Measured at an unlisted temperature: a = 11.460 Å (Ross et al., American Mineralogist 81, 61, 1996; COD 9001715). The relaxed volume is 2.5% larger. In the measured cell, the relaxed fractional coordinates put every atom within 0.01 Å of its measured place."], "notes_on_the_results": {"notes": ["Relaxed Co₃Al₂Si₃O₁₂: space group Ia-3d, 80 atoms in the primitive cell, 9.64 Å³ per atom, 4.36 g/cm³", "Neighbours: Co has 8 O (4 at 2.23 and 4 at 2.35 Å). Al has 6 O at 1.90 Å [AlO₆ octahedron]. Si has 4 O at 1.65 Å [SiO₄ tetrahedron, angles 100 to 114°]. O has 1 Si at 1.65 Å, 1 Al at 1.90 Å (Si–O–Al 130°) and 2 Co at 2.23 and 2.35 Å. The shortest Co–Si distance is 2.89 Å, Co–Al 3.23 Å, Al–Si 3.23 Å, Co–Co 3.54 Å and Si–Si 3.54 Å.", "Formation energy: −2.125 eV per atom, from ferromagnetic hcp Co (space group P6_3/mmc), fcc Al (space group Fm-3m), Si (space group Fd-3m) and O₂ molecules.", "Magnetism: antiferromagnetic, with no net moment. Spins are parallel out to 3.54 Å, and opposed in all of the Co–Co pairs at 5.40 Å and in all at 5.78 Å. The moments within atomic spheres, whose radii are about 0.4 of each atom's shortest bond and so grow with it, are Co ±2.55, O ±0.06 μB.", "This is the lowest state found from 22 collinear starts. On the structure relaxed from parallel spins, rougher runs with fewer k-points give the states these energies in meV per Co, by the share of Co–Co pairs that are opposed: this order (none at 3.54 Å, all at 5.40 Å and half at 6.46 Å), −4.6; 1/3 at 3.54 Å, 2/3 at 5.40 Å and half at 6.46 Å, −0.6; half at 3.54 Å, half at 5.40 Å and all at 6.46 Å, −0.6; 1/4 at 3.54 Å, half at 5.40 Å and half at 6.46 Å, −0.5; parallel, 0. With the full k-points, and relaxed only where that promised a gain, this state lies 4.6 meV per Co below parallel spins. Relaxing this order promised next to no gain, so its structure is the one to which the parallel start relaxed. The list leaves out further states, from +0.6 up.", "Band gap (PBE): 1.08 eV, direct, at H."]}, "run_times": {"this_calculation": ["The learned potential PET-OMat, first guess at the structure, which DFT may not use (80 atoms): 12 s on 4 vCPUs (Intel Xeon).", "PBE single point, 10 runs (spin-polarised): from 10 s (80 atoms, 3×3×3 k-mesh) to 48 s (80 atoms, 2×2×2 k-mesh, light settings) on 16 vCPUs, summing to 4.0 min.", "PBE single point, 15 runs (80 atoms, 2×2×2 k-mesh, light settings): from 22 s to 48 s (spin-polarised) on 4 vCPUs (Intel Xeon), summing to 9.9 min.", "PBE relaxation (80 atoms, 3×3×3 k-mesh, spin-polarised, 6 steps): 25 s on 16 vCPUs (AMD EPYC).", "PBE single point with band energies, 2 runs (80 atoms, 4×4×4 k-mesh, spin-polarised): 46 s (bands at 2 k-points) and 58 s (bands at 8 k-points) on 16 vCPUs.", "Together these used 2.3 vCPU-hours."]}}